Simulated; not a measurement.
{"formula": "SrFe2Al9", "space_group": "P6/mmm", "property": "magnetic ordering temperature, exchange couplings and magnons", "method": {"name": "r²SCAN linear response, with a classical Monte Carlo", "program": "The DFT code and UppASD 6.0.2"}, "notes": ["The spins are turned slightly, with all the electrons free to relax, and the energy is mapped on E = −Σ J e·e over pairs of unit vectors, so a positive J favours parallel spins.", "The Curie–Weiss temperature is much rougher than an ordering temperature, and can have the wrong sign where couplings compete.", "A coupling's neighbours are the number of such pairs that an atom of its first site has, on average.", "The remaining notes are on the crystal's structure and ground state.", "r²SCAN can give a metal moments that are too large, or that the real one lacks, and can choose the wrong order."], "caution": "Some of these results are doubtful; see the notes after them.", "structure": {"cell": {"a": 7.952, "c": 3.877}, "sites": [["Sr", "1a", 0, 0, 0], ["Fe", "2c", "1/3", "2/3", 0], ["Al", "3f", 0.5, 0, 0], ["Al", "6m", 0.2152, 0.4304, 0.5]], "relaxed_in": "r²SCAN", "starting_structure": "a calculated one, made by putting other elements into a structure from the Materials Project or the Crystallography Open Database and relaxing it with the learned potential PET-OMat"}, "values": {"neel_temperature_K": 428, "mean_field_temperature_K": 492, "curie_weiss_temperature_K": 33, "model_keeps_the_order": true, "magnon_bandwidth_meV": 307, "fastest_magnon_speed_km_per_s": 140, "slowest_magnon_speed_km_per_s": 97, "mean_spins_with_what_they_induce_μB": {"Fe": 0.96}, "chief_couplings": [{"pair": "Fe–Fe", "distance_Å": 3.88, "neighbours": 2, "spins": "opposed", "J_meV": -8.5}, {"pair": "Fe–Fe", "distance_Å": 4.59, "neighbours": 3, "spins": "parallel", "J_meV": 9.1}, {"pair": "Fe–Fe", "distance_Å": 6.01, "neighbours": 6, "spins": "opposed", "J_meV": -7.3}, {"pair": "Fe–Fe", "distance_Å": 7.75, "neighbours": 2, "spins": "parallel", "J_meV": 2.2}, {"pair": "Fe–Fe", "distance_Å": 7.95, "neighbours": 6, "spins": "parallel", "J_meV": 1.4}, {"pair": "Fe–Fe", "distance_Å": 9.01, "neighbours": 6, "spins": "parallel", "J_meV": 2.2}, {"pair": "Fe–Fe", "distance_Å": 11.11, "neighbours": 12, "spins": "parallel", "J_meV": 0.9}]}, "ground_state": {"method": "r²SCAN", "program": "dft", "energy_above_hull_meV_per_atom": 0, "magnetic_order": "antiferromagnetic"}, "notes_on_the_results": {"notes": ["In this calculation it is a metal.", "All of one atom's couplings add up to: Fe +127 meV. In such a sum each counts as positive where it favours this order. The model fades them out between 12 and 24 Å, and each sum is of the faded ones, though the chief couplings are given whole. In the model, parallel spins lie 59 meV per spin above this order, with the structure held.", "In the model this order is stable against every small turn, so no spiral, canting or other order lies lower.", "Moments this small change their size as they turn, which the model leaves out, so the temperatures may be wrong by a factor of two or more.", "The magnons are from linear spin-wave theory without anisotropy. The higher magnons would be broadened by the electrons' spin flips. The model holds these small moments at a fixed size, so its magnons may be far off.", "The response is on a k-mesh of 343 points, with a smearing of 0.1 eV.", "A metal's distant couplings converge slowly. In our test on 142 metals of up to 16 atoms, by the force theorem, a k-mesh 1.5 times as fine, with the couplings faded out by 36 Å, changed the mean-field temperature by a median 1%. It changed those stiffnesses and magnon speeds that we would give as values by a median 3%, and one in ten by over 14%, and it reversed the order's stability against small turns in 9 of the metals."]}, "run_times": {"this_property": ["r²SCAN single point (24 atoms, 4×4×4 k-mesh, spin-polarised, light settings): 17 s on 4 vCPUs (AMD EPYC).", "r²SCAN single point with exchange couplings (24 atoms, 7×7×7 k-mesh, spin-polarised): 9.4 min on 16 vCPUs (Intel Xeon).", "UppASD, classical Heisenberg Monte Carlo temperature scan with the model's ground state and spin waves (4 spins and 1,056 couplings per cell, supercells of some thousands of spins): 4.6 min on 2 vCPUs (AMD EPYC).", "Together these used 2.7 vCPU-hours."]}}